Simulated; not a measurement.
{"formula": "C17H12N2", "space_group": "P-1", "property": "effective masses", "method": {"name": "r²SCAN+rVV10 without spin–orbit coupling or phonons, as the bare bands' conductivity masses, averaged over each edge's carriers at 300 K", "program": "The DFT code and BoltzTraP2 26.3.1"}, "notes": ["A carrier's mass is the harmonic mean over directions.", "The distance to the next band is the least at one k-point, among the states within 0.1 eV of the edge.", "Values are capped at 50 mₑ. A heavier mass is only rough, and the interpolation's noise can make it far too light.", "Coordinates of k are in the reciprocal axes of the conventional cell.", "The remaining notes are on the crystal's structure and ground state.", "In a crystal of molecules, the gap in r²SCAN+rVV10 was typically 35 to 45% narrower than by G₀W₀ in our tests."], "structure": {"cell": {"a": 6.454, "b": 10.156, "c": 10.58, "alpha": 64.49, "beta": 83.04, "gamma": 75.68}, "sites": [["C", "2i", 0.0401, 0.3269, 0.0132], ["C", "2i", -0.0007, 0.2549, 0.4135], ["C", "2i", 0.0793, 0.1637, 0.0313], ["C", "2i", 0.1828, 0.2015, 0.4974], ["C", "2i", 0.2237, 0.1703, 0.9004], ["C", "2i", 0.2314, 0.0859, 0.1513], ["C", "2i", 0.28, 0.3279, 0.0081], ["C", "2i", 0.2739, 0.9422, 0.2513], ["C", "2i", 0.2428, 0.053, 0.5885], ["C", "2i", 0.2383, 0.4591, 0.3994], ["C", "2i", 0.3056, 0.3051, 0.4873], ["C", "2i", 0.3582, 0.1887, 0.1366], ["C", "2i", 0.3568, 0.2857, 0.8825], ["C", "2i", 0.4511, 0.8951, 0.3393], ["C", "2i", 0.4229, 0.0014, 0.6739], ["C", "2i", 0.4741, 0.852, 0.7768], ["C", "2i", 0.5138, 0.7444, 0.4336], ["H", "2i", 0.0397, 0.5939, 0.0848], ["H", "2i", 0.0459, 0.6554, 0.8983], ["H", "2i", 0.0602, 0.8833, 0.9572], ["H", "2i", 0.1241, 0.2093, 0.8095], ["H", "2i", 0.1831, 0.8613, 0.2611], ["H", "2i", 0.1485, 0.9746, 0.5975], ["H", "2i", 0.322, 0.4292, -0.0013], ["H", "2i", 0.3234, 0.0605, 0.9168], ["H", "2i", 0.3187, 0.3859, 0.785], ["H", "2i", 0.3768, 0.775, 0.7862], ["H", "2i", 0.4207, 0.6662, 0.4408], ["H", "2i", 0.4709, 0.7584, 0.1169], ["N", "2i", 0.1496, 0.6977, 0.6566], ["N", "2i", 0.1822, 0.5855, 0.3298]], "relaxed_in": "r²SCAN+rVV10", "starting_structure": "a measured one from the Crystallography Open Database"}, "values": {"electron_mass_mₑ": 5.9, "electron_masses_by_direction_mₑ": {"at 5° from a": 2.9, "at 10° from b": 7.3, "at 4° from the normal to the ab plane": 32}, "electron_density_of_states_mass_mₑ": 5.6, "effective_density_of_conduction_states_at_300_K_per_cm3": 3.3e+20, "conduction_bottom_at": "zone-boundary point k = (0.5, 0.5, 0)", "distance_to_the_next_conduction_band_eV": 0.03, "hole_mass_mₑ": 3.5, "hole_masses_by_direction_mₑ": {"along a": 1.2, "at 7° from [01−1]": 22, "at 9° from [1−1−1]": "over 50"}, "hole_density_of_states_mass_mₑ": 5.3, "effective_density_of_valence_states_at_300_K_per_cm3": 3.1e+20, "valence_top_at": "zone-boundary point k = (0, 0.5, 0)", "distance_to_the_next_valence_band_eV": 0.03}, "ground_state": {"method": "r²SCAN+rVV10", "program": "dft", "energy_above_hull_meV_per_atom": 217, "magnetic_order": "none"}, "notes_on_the_results": {"notes": ["Holes, whose edge lies at the zone-boundary point k = (0, 0.5, 0): 1.25 mₑ along a, 21.7 at 7° from [01−1] and 83 at 9° from [1−1−1], with a harmonic mean of 3.49. Their density-of-states mass, with all bands and valleys, is 5.29 mₑ. At the edge's own wavevector, the next band lies 0.06 eV lower. Among the states within 0.1 eV of the edge, that vertical distance falls to about 0.03 eV.", "The remaining notes are on the crystal's structure and ground state.", "Its volume ends 7% smaller and its cell's c ends 7% shorter than in the measured structure from which it began. The calculation leaves out thermal and zero-point expansion."], "on_the_method": {"known_error": "We have no test on crystals of molecules or on bands as narrow as its electrons' and holes', whose masses depend strongly on the functional, and whose real carriers often hop as small polarons."}}, "run_times": {"this_property": ["r²SCAN+rVV10 single point with band energies, 5 runs (62 atoms, 24 k-points): from 24 s (bands at 52 k-points) to 59 s (bands at 298 k-points) on 16 vCPUs (AMD EPYC), summing to 3.4 min.", "BoltzTraP2, band interpolation and Boltzmann transport (62 atoms, 6 bands, 580 irreducible k-points): 5 s on 4 vCPUs (Intel Xeon).", "Together these used 54 vCPU-minutes."]}}